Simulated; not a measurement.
{"formula": "Sc2TiSnC", "space_group": "P4/mmm", "property": "electric field gradients and quadrupole couplings", "method": {"name": "r²SCAN", "program": "dft", "known_error": "In our tests on 74 crystals, none a known magnet or with a U, 83 quadrupole couplings lay typically 10% from the measured ones, but small ones can be far off, and in four salts with nearly degenerate d orbitals Fe's Mössbauer splittings were mostly 1.6 to 3 times too large."}, "notes": ["The gradients are for atoms at rest. Vzz is the tensor's principal value of largest size. A coupling is the size of eQVzz/h, for the isotope's tabulated quadrupole moment Q (Stone, IAEA, INDC(NDS)-0833, 2021).", "Spin–orbit coupling is left out, which can move the gradients at and beside Sn. In our tests it moved some heavy elements' by next to nothing, and Bi's in Bi₂Se₃ by over half.", "The gradients are those of the magnetic state, whose order, uneven filling of the orbitals or slight distortion can give a site a gradient or an asymmetry that the structure's symmetry forbids. Where it makes a site's atoms differ, the largest is given. An NQR line leaves out the hyperfine field of that order, which would split it.", "The remaining notes are on the crystal's structure and ground state.", "r²SCAN can give a metal moments that are too large, or that the real one lacks, and can choose the wrong order."], "caution": "Some of these results are doubtful; see the notes after them.", "values": {"sites": {"Sc": {"Vzz_1e21_V_per_m2": -9.79, "asymmetry": 0.1, "Vzz_axis": "at right angles to c (towards a neighbouring C)", "isotope": "45Sc", "quadrupole_coupling_size_MHz": 52.1, "highest_NQR_line_MHz": 11.1}, "Ti": {"Vzz_1e21_V_per_m2": -13.0, "asymmetry": 0.0, "isotope": "49Ti", "quadrupole_coupling_size_MHz": 77.6, "highest_NQR_line_MHz": 16.6}, "Sn": {"Vzz_1e21_V_per_m2": -4.16, "asymmetry": 0.0}, "C": {"Vzz_1e21_V_per_m2": -0.88, "asymmetry": 0.0}}}, "structure": {"cell": {"a": 4.525, "c": 4.257}, "sites": [["Sc", "2e", 0, 0.5, 0.5], ["Ti", "1a", 0, 0, 0], ["Sn", "1c", 0.5, 0.5, 0], ["C", "1b", 0, 0, 0.5]], "relaxed_in": "r²SCAN", "starting_structure": "a calculated one from the Alexandria database"}, "ground_state": {"method": "r²SCAN", "program": "dft", "energy_above_hull_meV_per_atom": 58, "magnetic_order": "antiferromagnetic"}, "notes_on_the_results": {"notes": ["Among the atoms of Sc, Vzz lies along 2 different directions.", "At Ti, Sn and C, a coarser mesh of k-points may change the gradient by up to a quarter, or by 0.04 × 10²¹ V/m² where it is small."]}, "run_times": {"this_property": ["r²SCAN single point with electric field gradients, 2 runs (10 atoms, spin-polarised): 23 s (1,000 k-points) and 33 s (2,268 k-points) on 16 vCPUs (AMD EPYC)."]}}